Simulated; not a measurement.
{"formula": "Hf2CrAl", "space_group": "P4/mmm", "property": "plasma frequency and Fermi velocity", "method": {"name": "r²SCAN", "program": "The DFT code and BoltzTraP2 26.3.1", "known_error": "In our tests on 28 metals, its plasma frequencies missed the measured ones by 13% in the median and were mostly too high, most of all in the magnets Fe and FeSn, at 1.7 and 2.6 times the measured."}, "notes": ["BoltzTraP2 interpolated the bands from 256 irreducible k-points. The sums over the Fermi surface are at 300 K, without spin–orbit coupling. The plasma frequency is Drude's, unscreened. All electrons are taken to have one mean free path λ, which isn't calculated. Correlations that make electrons heavier are left out.", "These are the figures of the magnetic order that is given, and can change much with that order.", "The remaining notes are on the crystal's structure and ground state.", "r²SCAN puts the magnetic metals Cr, Fe and Co too low in energy beside many of their compounds, so one that has been made can seem unstable, most of all where that element is among its competing phases.", "r²SCAN can give a metal moments that are too large, or that the real one lacks, and can choose the wrong order."], "caution": "The crystal's structure or ground state is in some doubt; see the notes after the results.", "values": {"plasma_frequency_eV": 3.47, "rms_fermi_velocity_1e5_m_per_s": 3.63, "resistivity_times_mean_free_path_1e-16_ohm_m2": 16.4, "lowest_plasma_frequency_eV": 2.89, "highest_plasma_frequency_eV": 3.73, "resistivity_times_mean_free_path_along_best_axis_1e-16_ohm_m2": 14.1, "resistivity_times_mean_free_path_along_worst_axis_1e-16_ohm_m2": 24.5, "spin_polarisation_of_current_percent": -23}, "structure": {"cell": {"a": 3.295, "c": 6.505}, "sites": [["Hf", "2g", 0, 0, 0.2329], ["Cr", "1c", 0.5, 0.5, 0], ["Al", "1d", 0.5, 0.5, 0.5]], "relaxed_in": "r²SCAN", "starting_structure": "a calculated one from the Alexandria database"}, "ground_state": {"method": "r²SCAN", "program": "dft", "energy_above_hull_meV_per_atom": 121, "magnetic_order": "ferromagnetic", "kind_of_order_is_decided_in_this_method": false}, "notes_on_the_results": {"notes": ["The plasma frequency is 3.73 eV in the ab plane and 2.89 along c, with a root mean square of 3.47.", "The resistivity times λ is 14.1 × 10⁻¹⁶ Ω m² in the ab plane and 24.5 along c, with a harmonic mean of 16.4.", "The mean plasma frequency is 2.15 eV for the majority spin and 2.72 eV for the minority spin, which add in squares. In these sums the two spins have 0.08 and 0.53 states per eV and atom, with root-mean-square velocities of 6.14 and 3.06 × 10⁵ m/s. With one relaxation time, the current's spin polarisation is 23%, in favour of the minority spin.", "The remaining notes are on the crystal's structure and ground state.", "The magnetic order is undecided, since the lowest states are too close to rank with confidence."]}, "run_times": {"this_property": ["r²SCAN single point with band energies, 3 runs (4 atoms, 3,072 k-points, spin-polarised): from 18 s (bands at 256 k-points) to 24 s (bands at 108 k-points) on 16 vCPUs (Intel Xeon), summing to 62 s.", "BoltzTraP2, band interpolation and Boltzmann transport, 2 runs (4 atoms, 8 bands): 5 s (108 irreducible k-points) and 6 s (256 irreducible k-points) on 4 vCPUs (Intel Xeon).", "Together these used 17 vCPU-minutes."]}}